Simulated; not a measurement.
{"formula": "HfTaFeCo", "space_group": "F-43m", "property": "optical response and colour of a metal", "method": {"name": "r²SCAN", "program": "dft", "known_error": "In our tests on 21 metals, its reflectance near 633 nm missed the measured one by 4 percentage points in the median, but by 19 to 28 in copper, TiN and AuAl₂, and in an earlier test by 38 in VN."}, "notes": ["The spectrum is that of independent particles, without local fields or spin–orbit coupling. The free electrons' damping isn't calculated, but taken as 0.1 eV. The transitions between bands are smeared by 0.1 eV, and their lifetimes, which would smooth peaks and dips, are left out.", "A reflectance is a flat surface's at normal incidence, and the colour is that of its mirror reflection in daylight. They and ε are means over polarisations. The film is free-standing and has that mean ε, and the sunlight is AM1.5G. The sphere is far smaller than the wavelength, and a value for a range is a mean over photon energy.", "These are the figures of the magnetic order that is given, and can change much with that order. The plasma energy and colour can be far off if the moments are false.", "The lowest plasmon is taken as the first energy at which ε₁ rises through zero with an ε₂ under 2, or under 5 if that zero is sharp. The strongest peak of energy loss can lie far higher. Over 8 eV ε₁ often grazes zero, so the plasmon can be many eV wide, and another zero could have counted. Its energy hasn't been tested against measurement.", "The remaining notes are on the crystal's structure and ground state.", "r²SCAN puts the magnetic metals Cr, Fe and Co too low in energy beside many of their compounds, so one that has been made can seem unstable, most of all where that element is among its competing phases.", "r²SCAN can give a metal moments that are too large, or that the real one lacks, and can choose the wrong order."], "values": {"unscreened_plasma_energy_of_free_electrons_eV": 4.06, "lowest_plasmon_eV": 20.08, "interband_onset_eV": null, "reflectance_percent": {"450 nm": 50, "550 nm": 51, "633 nm": 52, "650 nm": 52}, "permittivity_at_633_nm": {"ε1": 8.3, "ε2": 23}, "interband_ε2": {"0.5 eV": 64, "0.75 eV": 28, "1 eV": 19, "1.25 eV": 17, "1.5 eV": 16, "2 eV": 22, "3 eV": 19, "5 eV": 11}, "colour_CIELAB": {"L*": 77, "a*": 0, "b*": 1, "C*": 1}, "sunlight_absorbed_by_an_opaque_piece_percent": 46, "daylight_through_a_10_nm_film_percent": 20, "absorption_of_a_small_sphere_in_water_um2_per_um3": {"400 to 700 nm": 11, "700 to 1350 nm": 6.1}, "mean_interband_ε2_from_800_to_2500_nm": 24}, "structure": {"cell": {"a": 6.217}, "sites": [["Hf", "4a", 0, 0, 0], ["Ta", "4b", 0.5, 0.5, 0.5], ["Fe", "4c", 0.25, 0.25, 0.25], ["Co", "4d", 0.75, 0.75, 0.75]], "relaxed_in": "r²SCAN", "starting_structure": "a calculated one from the Alexandria database"}, "ground_state": {"method": "r²SCAN", "program": "dft", "energy_above_hull_meV_per_atom": 86, "magnetic_order": "ferromagnetic"}, "notes_on_the_results": {"notes": ["The mean ε₁ first rises through zero at 1.18 eV, but with an ε₂ of 18 that is too damped to count as a plasmon. The lowest zero that is sharp, or has little loss, is the plasmon at 20.08 eV.", "Up to 8 eV, the mean ε₂ of the transitions between bands has a local peak of 23 at 2.0 eV. It is already over 1 at 0.3 eV, the lowest energy that is looked at, so no onset is given. A clear window, in which it stays under 1 just above the plasmon, is looked for only where the plasmon lies under 5 eV.", "Between 0.5 and 5 eV, a small sphere of it in water absorbs with its most prominent peak at 1.30 eV, where its cross-section for each volume is 7.2 μm² per μm³ and ε is 3.2 + 17i. By 5 eV that cross-section has risen further, to 46. The sphere's plasmon needs ε₁ near −3.5 and a small ε₂."]}, "run_times": {"this_property": ["r²SCAN single point with independent-particle optics (4 atoms, 16×16×16 k-mesh, 78 bands, k·p interpolation between the k-points, spin-polarised): 3.3 min on 4 vCPUs (Intel Xeon)."]}}